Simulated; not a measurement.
{"formula": "Pd(IO3)2", "space_group": "Pbca", "property": "spin–orbit splittings at the band edges", "method": {"name": "r²SCAN with spin–orbit coupling", "program": "dft", "known_error": "In our tests on 11 semiconductors with no atom heavier than tellurium, r²SCAN's split-off energies were typically 5% under the measured ones (in Carrier and Wei, arXiv:cond-mat/0403409), while its gaps are usually too narrow, and its spin splittings have had only one test against measurement (Sakano et al., arXiv:1205.3005)."}, "notes": ["The bands, and so the gap, were made self-consistent with spin–orbit coupling, with no atom moved.", "The crystal has an inversion, which with time reversal keeps every level twofold, so no band's spins are split.", "Coordinates of k are in the reciprocal axes of the conventional cell.", "The remaining notes are on the crystal's structure and ground state.", "In our tests on compounds of Rh, Ir, Pd, Pt or Au with oxygen or a halogen, the gap in r²SCAN+rVV10 was typically 30 to 50% narrower than HSE06's, which may itself be too wide."], "values": {"r²SCAN_gap_without_the_coupling_eV": 1.38, "r²SCAN_gap_with_the_coupling_eV": 1.34, "valence_top_at": "zone-boundary point k = (0.5, 0.5, 0.5)", "conduction_bottom_at": "near k = (0, 0.25, 0)", "valence_spin_splitting_meV": 0, "valence_spin_splitting_coefficient_α_eV_Å": 0, "conduction_spin_splitting_meV": 0, "conduction_spin_splitting_coefficient_α_eV_Å": 0}, "structure": {"cell": {"a": 5.858, "b": 5.947, "c": 14.876}, "sites": [["Pd", "4a", 0, 0, 0], ["I", "8c", 0.0355, 0.076, 0.3482], ["O", "8c", 0.1178, 0.6764, 0.6054], ["O", "8c", 0.1849, -0.0138, 0.4495], ["O", "8c", 0.2429, 0.7216, 0.2853]], "relaxed_in": "r²SCAN+rVV10", "starting_structure": "a measured one from the Crystallography Open Database"}, "ground_state": {"method": "r²SCAN+rVV10", "program": "dft", "energy_above_hull_meV_per_atom": 7, "magnetic_order": "none"}, "notes_on_the_results": {"notes": ["Without the coupling, neither edge is a threefold level that lies clear of the other bands, so no split-off energy is given."]}, "run_times": {"this_property": ["r²SCAN single point (36 atoms, 18 k-points): 19 s on 4 vCPUs (AMD EPYC).", "r²SCAN single point (36 atoms, 80 k-points): 33 s on 16 vCPUs (Intel Xeon).", "r²SCAN single point with band energies, 3 runs (36 atoms, 18 k-points): from 10 s (bands at 10 k-points) to 27 s (bands at 50 k-points) on 16 vCPUs, summing to 51 s.", "r²SCAN+SOC single point with band energies (36 atoms, 18 k-points, with a search for the band edges over many further k-points): 87 s on 16 vCPUs (AMD EPYC).", "Together these used 47 vCPU-minutes."]}}